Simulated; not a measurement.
{"title": "HCl breaking the Si–Ge back bond of (*Ge)(*Si)(*SiH)SiH, on Si(100)-(2×1), with one H on each dimer atom", "sort": "cleavage of a back bond", "process": "chemical etching, by neutral molecules or atoms in a vacuum, with no ions, light or solvent", "equation": "(*Ge)(*Si)(*SiH)SiH + HCl(g) → (*Si)(*SiH)SiHCl + *GeH", "notation": "A star marks an atom that is bound to the rest of the solid, a dot a dangling bond, and (g) one molecule or atom in the gas.", "surface": "Si(100)-(2×1), with one H on each dimer atom. Ge took the place of one of the Si atoms that bind the reacting atom to the solid.", "molecules": ["HCl, hydrogen chloride"], "series": [{"series": "A molecule breaks one of a surface atom's bonds (the proton's relay: none; the surface: Si(100)-(2×1), with one H on each dimer atom; the site: 1; the bond: to *Ge (a back bond); the atom's end groups: H; the atom's bonds to the solid: 3; the atom's replaced neighbours: 1 Ge)", "what_changes": "the etchant", "here": "HCl"}, {"series": "A molecule breaks one of a surface atom's bonds (the etchant: HCl; the proton's relay: none; the surface: Si(100)-(2×1), with one H on each dimer atom; the site: 1; the atom's end groups: H; the atom's bonds to the solid: 3; the atom's replaced neighbours: 1 Ge; the kind of bond: one to the solid)", "what_changes": "the bond", "here": "to *Ge (a back bond)"}, {"series": "A molecule breaks one of a surface atom's bonds (the etchant: HCl; the proton's relay: none; the surface: Si(100)-(2×1), with one H on each dimer atom; the site: 1; the atom's end groups: H; the atom's bonds to the solid: 3; the kind of bond: one to the solid)", "what_changes": "the atom's replaced neighbours, and where an atom has unlike bonds the one that breaks", "here": "1 Ge, bond to *Ge (a back bond)"}], "method": {"slab": "The slab was cut from the bulk crystal, with 7 atomic layers and an H-capped back. The lowest 2 layers and their H are held. For this record DFT relaxed all but the 32 held atoms of the slab's 80 (GeSi₅₅H₂₄), in a periodic cell of 10.87 by 10.87 Å at 90° (1.18 nm²) that is 25 Å high.", "dft": "Plane-wave PAW DFT, with a cutoff of 510 eV (around which the plane waves fade out), a 2×2 mesh of k-points shifted from Γ by 0.5 and 0.5 of a step, Gaussian smearing of 0.01 eV and a dipole correction. Each gas is one molecule in a box, at the same cutoff. Structures were converged on r²SCAN+rVV10's own forces, to 0.03 eV/Å unless a doubt says otherwise, by our optimiser, in which a learned potential only chooses the next point. Each energy is then a single point with a search for lower electronic states, magnetic ones included. The values in HSE06-D3(BJ), rev-vdW-DF2, RPBE and ωB97M-V are such single points on r²SCAN+rVV10's structures, and not those methods' own minima or saddles. RPBE has no dispersion term, so can put a state that dispersion binds, as it does a large adsorbed molecule, far too high.", "search": "Paths were searched with the potential PET-MAD (PET-MAD-S 1.6, learned from r²SCAN without spin), with D3(BJ) added. From 1 choice of reacting atoms it relaxed 95 poses with the bonds half made, tried to climb from 1 of them to saddles, and drove the bonds from 26 other starts, and found 3 paths, repeats included. 2 of the lowest paths were then tried in DFT. The record gives one that runs downhill from the gas if there is one, and otherwise the lowest, preferring those without side reactions. Each saddle has a negative curvature in DFT, and was followed down on both sides. A lower path, or another reaction altogether, may exist. Any barrier between the gas and the path's start wasn't searched for in DFT. Beside those counts, a second search from 21 new starts, with another learned potential, offered DFT one further path. The lowest product was also sought by a second search, from new starts.", "clusters": "A value “on a cluster” is the slab's in ωB97M-V, plus the named method's less ωB97M-V's on H17ClGeSi8, which is cut from each structure around the reacting atoms, with H on its 12 cut bonds. A gas is its own cluster. Those runs are the DFT code's, all-electron and scalar-relativistic, with the functionals in x2c-TZVPPall with added diffuse functions, and with no counterpoise correction. CCSD(T) is on restricted Hartree–Fock orbitals, with a frozen core and frozen natural orbitals, in x2c-TZVPPall, and MP2 adds the step to x2c-QZVPPall with diffuse functions, without extrapolating. Whatever the cluster leaves out, such as most of a molecule's binding by dispersion, stays the hybrid's. As a test of the cut, the change from r²SCAN+rVV10 to ωB97M-V in the barrier differs by 0.04 eV between cluster and slab, or 3% of that value.", "zero_point_terms": "They are harmonic, from the vibrations of 12 atoms at and around the reacting bonds, with all the others held.", "warnings": "The optimiser's points go through the program's interface for dynamics, which can warn of a trajectory's energy whenever the search jumps to an unrelated structure. A real change of electronic state at a given structure shows against its single point, and is then listed as a doubt."}, "known_errors": ["Where 17 saddles from the same search were set against experiments, mostly for small molecules on silicon and metals, r²SCAN+rVV10's energy from the gas was off by 0.38 eV on average (70% of their mean size), and too low in 16. Against seven measured activation energies of eliminations from silanes, halodisilanes and germanes in the gas, r²SCAN+rVV10 with zero-point terms was off by 0.18 eV on average (8%), and missed our mark on the changes between like reactions (0.28 eV off, or about 100% of their mean size). On those molecules ωB97M-V (7%) and CCSD(T) (5%) met our marks. The highest step of one atom's removal didn't predict the measured activation energies of eight whole etches of Si and SiO₂, and missed our mark. Three of those, all by halogens or their atoms, had a stage for which no path to a stable product was found, and the other five were off by 0.8 eV on average (about 80%).", "In a random 44 steps with a whole barrier, a harder search from another seed moved that by a mean 0.04 eV (3%), and lowered no highest saddle by over 0.05 eV, but in two it found only a barrier 0.3 or 0.5 eV (5 or 48%) higher. Of eight with a partial or stray path, it lowered one by 1.05 eV (75% of those barriers' mean). Of 11 with no barrier, it gave a saddle in one. ", "Energies are electronic ones, extrapolated to no smearing, with no zero-point, thermal or entropy terms and no spin–orbit coupling. They hold for this slab and coverage, and the slab's size wasn't varied for this case."], "doubts": ["This is the flat monohydride, whereas a wafer that was last cleaned in HF is rougher and richer in H.", "Some of these results are doubtful; see the notes after them."], "reacting_bonds": {"mechanism_searched": "The reacting Si atom gains Cl, and the Ge atom from which it parts gains H.", "site_and_mechanism": "directly", "bonds_to_form": ["Si49–Cl81", "Ge48–H82"], "bonds_to_break": ["Cl81–H82", "Si49–Ge48"]}, "outcome": "One saddle was found on the path.", "values": [{"quantity": "barrier", "definition": "The energy of the saddle less that of the path's start.", "eV": {"r²SCAN+rVV10": 1.36, "CCSD(T) on a cluster": 1.61, "HSE06-D3(BJ)": 1.44, "rev-vdW-DF2": 1.26, "RPBE": 1.59, "ωB97M-V": 1.52}, "agreement": "The slab's 4 methods with dispersion span 0.26 eV, or 19% of r²SCAN+rVV10's value.", "zero_point_term_to_add_eV": {"r²SCAN+rVV10": -0.05}}, {"quantity": "saddle's energy from the gas", "definition": "The energy of the saddle less that of the reactants apart. It's negative where the saddle lies below the gas's level.", "eV": {"r²SCAN+rVV10": 1.19, "CCSD(T) on a cluster": 1.43, "HSE06-D3(BJ)": 1.21, "rev-vdW-DF2": 1.08, "RPBE": 1.73, "ωB97M-V": 1.33}, "agreement": "The slab's 4 methods with dispersion agree on the sign, and span 0.25 eV, or 21% of r²SCAN+rVV10's value. RPBE, without dispersion, has the same sign as r²SCAN+rVV10.", "zero_point_term_to_add_eV": {"r²SCAN+rVV10": -0.02}}, {"quantity": "reverse barrier", "definition": "The energy of the saddle less that of the path's end.", "eV": {"r²SCAN+rVV10": 1.27, "CCSD(T) on a cluster": 1.43, "HSE06-D3(BJ)": 1.27, "rev-vdW-DF2": 1.13, "RPBE": 1.37, "ωB97M-V": 1.43}, "agreement": "The slab's 4 methods with dispersion span 0.30 eV, or 24% of r²SCAN+rVV10's value.", "zero_point_term_to_add_eV": {"r²SCAN+rVV10": -0.08}}, {"quantity": "largest rise", "definition": "Each method's own largest rise from one state to a later one, between the reactants and the products, among the states that it calculated. In r²SCAN+rVV10 it's from the path's start to the saddle.", "eV": {"r²SCAN+rVV10": 1.36, "CCSD(T) on a cluster": 1.61, "HSE06-D3(BJ)": 1.44, "rev-vdW-DF2": 1.26, "RPBE": 1.73, "ωB97M-V": 1.52}, "agreement": "The slab's 4 methods with dispersion span 0.26 eV, or 19% of r²SCAN+rVV10's value.", "zero_point_term_to_add_eV": {"r²SCAN+rVV10": -0.05}}, {"quantity": "adsorption energy", "definition": "The energy of the path's start less that of the reactants apart. It's negative where the gas binds, before it reacts. Only places near the reacting sites were searched.", "eV": {"r²SCAN+rVV10": -0.17, "CCSD(T) on a cluster": -0.18, "HSE06-D3(BJ)": -0.23, "rev-vdW-DF2": -0.17, "RPBE": 0.14, "ωB97M-V": -0.19}, "agreement": "The slab's 4 methods with dispersion agree on the sign, and span 0.06 eV, or 35% of r²SCAN+rVV10's value. RPBE, without dispersion, has the opposite sign to r²SCAN+rVV10.", "zero_point_term_to_add_eV": {"r²SCAN+rVV10": 0.03}}, {"quantity": "reaction energy"}], "rate_constants": {"about": "log₁₀ of rates in s⁻¹ over one saddle at one site, by harmonic transition-state theory. Each takes its method's energies, and r²SCAN+rVV10's quantum vibrations of the atoms that the zero-point terms cover, with those under 50 cm⁻¹ raised to that. The spread is that of the methods with dispersion. It isn't the whole error, since tunnelling, other paths, anharmonic motion and the other atoms' entropy are left out. None is given where a barrier is too low for the theory, or from a molecule that the method binds by under 3kT. They haven't been checked against measurements, and aren't rates of growth or etching.", "tables": [{"of": "From the gas over the saddle. It's for a free site and an ideal gas at 1 Torr, and holds while adsorbed molecules mostly desorb again. None is given where they would mostly fill the site.", "rates": [{"celsius": 25, "log10_per_second": {"r²SCAN+rVV10": -16.7, "CCSD(T) on a cluster": -20.7, "HSE06-D3(BJ)": -17.1, "rev-vdW-DF2": -14.9, "RPBE": -25.9, "ωB97M-V": -19.0}, "spread_in_decades": 5.8}, {"celsius": 250, "log10_per_second": {"r²SCAN+rVV10": -8.2, "CCSD(T) on a cluster": -10.5, "HSE06-D3(BJ)": -8.4, "rev-vdW-DF2": -7.2, "RPBE": -13.4, "ωB97M-V": -9.5}, "spread_in_decades": 3.3}, {"celsius": 600, "log10_per_second": {"r²SCAN+rVV10": -3.5, "CCSD(T) on a cluster": -4.9, "HSE06-D3(BJ)": -3.6, "rev-vdW-DF2": -2.9, "RPBE": -6.7, "ωB97M-V": -4.3}, "spread_in_decades": 2.0}]}, {"of": "From the path's start over the saddle. The molecule can desorb instead, so this doesn't rank gases by how readily they react.", "rates": [{"celsius": 25, "log10_per_second": {"r²SCAN+rVV10": -10.0, "CCSD(T) on a cluster": -14.3, "HSE06-D3(BJ)": -11.3, "rev-vdW-DF2": -8.3, "RPBE": null, "ωB97M-V": -12.8}, "spread_in_decades": 6.0}, {"celsius": 250, "log10_per_second": {"r²SCAN+rVV10": -0.6, "CCSD(T) on a cluster": -3.0, "HSE06-D3(BJ)": -1.4, "rev-vdW-DF2": 0.4, "RPBE": null, "ωB97M-V": -2.2}, "spread_in_decades": 3.4}]}, {"of": "Backwards from the path's end over the saddle.", "rates": [{"celsius": 25, "log10_per_second": {"r²SCAN+rVV10": -7.4, "CCSD(T) on a cluster": -10.2, "HSE06-D3(BJ)": -7.4, "rev-vdW-DF2": -5.0, "RPBE": -9.1, "ωB97M-V": -10.2}, "spread_in_decades": 5.2}, {"celsius": 250, "log10_per_second": {"r²SCAN+rVV10": 1.4, "CCSD(T) on a cluster": -0.2, "HSE06-D3(BJ)": 1.4, "rev-vdW-DF2": 2.8, "RPBE": 0.5, "ωB97M-V": -0.2}, "spread_in_decades": 3.0}, {"celsius": 600, "log10_per_second": {"r²SCAN+rVV10": 6.2, "CCSD(T) on a cluster": 5.2, "HSE06-D3(BJ)": 6.2, "rev-vdW-DF2": 7.0, "RPBE": 5.6, "ωB97M-V": 5.2}, "spread_in_decades": 1.8}]}]}, "notes": ["A separate search over sites and conformers found no product of this equation alone that lies more than 0.05 eV below this path's."], "states": {"about": "All of these are r²SCAN+rVV10's, unless a key names another method. An atom's number is its place in the cell, and a bonded neighbour is any atom within about 1.3 times the sum of the covalent radii, which at a saddle can be a mere contact. Energies count from the surface before the step, with any arriving gas far away. An imaginary wavenumber is from DFT's curvature along a direction that the optimiser's model gave, so its size is a lower limit. Stiff vibrations are the harmonic ones above 1300 cm⁻¹, of the atoms around the reacting bonds alone. Bader's charges are left out where their basins were doubtful, and on a slab with covalent bonds between like atoms, where their signs can mislead. Löwdin's are on another scale, and are too positive by the electrons that their orbitals miss, as their mean shows. A slab's gap and edges are those of the whole thin slab at its k-points, surface states and underside included, so they aren't the material's own. Those points omit Γ, so they can overstate even the slab's gap, and serve only to compare states. Where a molecule has no bound empty level, its LUMO is a state of its box. The dipole is the whole cell's, and is positive where its positive end is on top.", "in_order": [{"state": "the surface before the step", "is": "a minimum", "lengths_Å": {"Si49–Ge48": 2.39}, "stiff_vibrations_per_cm": [2155, 2159, 2163], "bonded_neighbours_Å": {"Ge48": "Si36 2.39, Si49 2.39, Si56 2.39, Si33 2.41", "Si49": "H73 1.49, Si41 2.35, Si52 2.41, Ge48 2.39"}, "loewdin_charges_e": {"Ge48": -0.09, "Si49": 0.18, "mean of all atoms": 0.04}, "gap_eV": {"r²SCAN+rVV10": 1.68, "HSE06-D3(BJ)": 2.11}, "band_edges_from_the_vacuum_eV": {"r²SCAN+rVV10": {"highest_filled": -5.23, "lowest_empty": -3.54}, "HSE06-D3(BJ)": {"highest_filled": -5.47, "lowest_empty": -3.36}}, "dipole_e_Å": 0.04}, {"state": "the arriving gas", "is": "a molecule of HCl", "lengths_Å": {"Cl81–H82": 1.28}, "stiff_vibrations_per_cm": [2972], "bonded_neighbours_Å": {"Cl81": "H82 1.28", "H82": "Cl81 1.28"}, "loewdin_charges_e": {"Cl81": -0.19, "H82": 0.28, "mean of all atoms": 0.05}, "homo_lumo_gap_eV": {"r²SCAN+rVV10": 7.77, "HSE06-D3(BJ)": 8.29}}, {"state": "the path's start", "is": "a minimum", "energy_eV": -0.17, "lengths_Å": {"Si49–Cl81": 4.07, "Ge48–H82": 3.46, "Cl81–H82": 1.29, "Si49–Ge48": 2.39}, "stiff_vibrations_per_cm": [2089, 2160, 2182, 2797], "bonded_neighbours_Å": {"Ge48": "Si49 2.39, Si56 2.39, Si36 2.40, Si33 2.41", "Si49": "H73 1.50, Si41 2.35, Si52 2.40, Ge48 2.39", "Cl81": "H82 1.29", "H82": "Cl81 1.29"}, "loewdin_charges_e": {"Ge48": -0.1, "Si49": 0.17, "Cl81": -0.19, "H82": 0.26, "mean of all atoms": 0.04}, "gap_eV": {"r²SCAN+rVV10": 1.68, "HSE06-D3(BJ)": 2.11}, "dipole_e_Å": -0.04}, {"state": "the saddle", "is": "a saddle", "energy_eV": 1.19, "lengths_Å": {"Si49–Cl81": 2.95, "Ge48–H82": 1.75, "Cl81–H82": 1.94, "Si49–Ge48": 2.8}, "angles_deg": {"H82–Cl81–Si49": 32, "Ge48–Si49–Cl81": 74, "Cl81–H82–Ge48": 139, "Si49–Ge48–H82": 34}, "imaginary_wavenumber_per_cm": 383, "stiff_vibrations_per_cm": [1442, 2158, 2179, 2208], "bonded_neighbours_Å": {"Ge48": "H82 1.75, Si56 2.38, Si36 2.39, Si33 2.42, Si49 2.80", "Si49": "H73 1.48, H82 1.68, Si41 2.34, Si52 2.38, Ge48 2.80", "Cl81": "none", "H82": "Si49 1.68, Ge48 1.75"}, "loewdin_charges_e": {"Ge48": 0.08, "Si49": 0.36, "Cl81": -0.51, "H82": 0.06, "mean of all atoms": 0.04}, "gap_eV": {"r²SCAN+rVV10": 1.64, "HSE06-D3(BJ)": 2.08}, "dipole_e_Å": -0.2}, {"state": "the path's end", "is": "a minimum", "energy_eV": -0.08, "lengths_Å": {"Si49–Cl81": 2.08, "Ge48–H82": 1.53, "Cl81–H82": 2.63, "Si49–Ge48": 3.63}, "stiff_vibrations_per_cm": [2058, 2129, 2152, 2179], "bonded_neighbours_Å": {"Ge48": "H82 1.53, Si36 2.37, Si33 2.37, Si56 2.38", "Si49": "H73 1.50, Cl81 2.08, Si52 2.38, Si41 2.41", "Cl81": "Si49 2.08", "H82": "Ge48 1.53"}, "loewdin_charges_e": {"Ge48": 0.02, "Si49": 0.48, "Cl81": -0.24, "H82": -0.06, "mean of all atoms": 0.04}, "gap_eV": {"r²SCAN+rVV10": 1.77, "HSE06-D3(BJ)": 2.21}, "dipole_e_Å": -0.11}]}, "structures": {"about": "Positions in Å of the reacting groups and the atoms that hold them, with the vacuum along +z. The minima and saddles are r²SCAN+rVV10's. The slab is periodic in its plane, so two bonded atoms may be printed a cell apart.", "the path's start": "Si33 -0.02 5.46 12.49; Si36 2.73 2.71 12.23; Si41 4.16 6.73 13.72; Ge48 1.42 4.00 13.77; Si49 3.28 4.93 14.95; Si52 4.95 3.21 14.94; Si56 0.50 2.16 14.98; H73 2.95 5.31 16.36; Cl81 -0.02 5.42 17.28; H82 1.23 5.35 16.95", "the saddle": "Si33 -0.05 5.50 12.49; Si36 2.79 2.70 12.22; Si41 4.19 6.71 13.73; Ge48 1.33 3.90 13.68; Si49 3.52 4.94 15.10; Si52 5.03 3.10 14.89; Si56 0.47 2.11 15.00; H73 3.45 5.17 16.56; Cl81 1.21 6.63 15.79; H82 1.85 5.03 14.91", "the path's end": "Si33 -0.09 5.46 12.39; Si36 2.74 2.72 12.21; Si41 4.22 6.72 13.86; Ge48 1.30 3.98 13.61; Si49 4.06 5.15 15.67; Si52 5.10 3.11 15.02; Si56 0.49 2.20 14.98; H73 5.12 5.64 16.60; Cl81 2.43 5.10 16.97; H82 2.24 4.93 14.35"}, "notes_on_the_results": {"doubts": ["Another proposed path, which might be lower, came to nothing in DFT. It reacted in another way first."]}, "run_times": ["r²SCAN+rVV10 relaxation, with the learned potential PET-MAD choosing the steps, 6 runs (80 to 82 atoms): 41 to 107 s each on 16 vCPUs (AMD EPYC, AMD EPYC 9755, Intel Xeon, Intel Xeon 6975P-C).", "r²SCAN+rVV10 single point, with a search for lower electronic states, 9 runs (80 to 82 atoms): 49 to 105 s each on 16 vCPUs (AMD EPYC, Intel Xeon).", "search for the step's paths with the learned potential PET-MAD and D3(BJ) (82 atoms): 2,859 s on 16 vCPUs (AMD EPYC).", "starts for a second search with the learned potential PET-MAD and D3(BJ) (82 atoms): 313 s on 8 vCPUs (AMD EPYC).", "searches for saddles and their ends with a learned potential, and not DFT (82 atoms): 14 s on one shared H100.", "single points on a second search's paths with the learned potential PET-MAD and D3(BJ) (82 atoms): 29 s on 4 vCPUs (AMD EPYC).", "r²SCAN+rVV10 relaxation of a molecule in the DFT code, with the learned potential PET-MAD choosing the steps (2 atoms): 11 s on 8 vCPUs (AMD EPYC).", "r²SCAN+rVV10 single point of a molecule in the DFT code, with a search for lower electronic states (2 atoms): 14 s on 8 vCPUs (AMD EPYC).", "r²SCAN+rVV10 search for saddles and their ends in the DFT code, with the learned potential PET-MAD choosing the steps (82 atoms): 1,734 s on 16 vCPUs (AMD EPYC 9755).", "search for the lowest product with the learned potential PET-MAD and D3(BJ) (82 atoms): 209 s on 16 vCPUs (AMD EPYC).", "first guesses at the step's saddles with the learned potential PET-MAD and D3(BJ) (82 atoms): 264 s on 16 vCPUs (AMD EPYC).", "relaxations with a learned potential, and not DFT (82 atoms): 20 s on one shared H100.", "checks of the proposed structures with the learned potential PET-MAD and D3(BJ) (82 atoms): 12 s on 8 vCPUs (Intel Xeon).", "rev-vdW-DF2 single point of a molecule in the DFT code, with a search for lower electronic states (2 atoms): 8 s on 8 vCPUs (AMD EPYC).", "RPBE single point of a molecule in the DFT code, with a search for lower electronic states (2 atoms): 5 s on 8 vCPUs (AMD EPYC).", "HSE06-D3(BJ) single point of a molecule in the DFT code, with a search for lower electronic states (2 atoms): 11 s on 8 vCPUs (AMD EPYC).", "ωB97M-V single point of a molecule in the DFT code, with a search for lower electronic states (2 atoms): 29 s on 8 vCPUs (AMD EPYC).", "rev-vdW-DF2 single point, with a search for lower electronic states (80 atoms): 45 s on 16 vCPUs (AMD EPYC).", "RPBE single point, with a search for lower electronic states (80 atoms): 37 s on 16 vCPUs (AMD EPYC).", "HSE06-D3(BJ) single point, with a search for lower electronic states (80 atoms): 15 s on one H200.", "ωB97M-V single point, with a search for lower electronic states (80 atoms): 32 s on one H200.", "rev-vdW-DF2 single points on 3 structures in the DFT code, with a search for lower electronic states (82 atoms): 257 s on 16 vCPUs (Intel Xeon).", "RPBE single points on 3 structures in the DFT code, with a search for lower electronic states (82 atoms): 77 s on 16 vCPUs (AMD EPYC).", "HSE06-D3(BJ) single points on 3 structures in the DFT code, with a search for lower electronic states (82 atoms): 1,241 s on 16 vCPUs (Intel Xeon).", "ωB97M-V single points on 3 structures in the DFT code, with a search for lower electronic states (82 atoms): 4,563 s on 16 vCPUs (Intel Xeon).", "r²SCAN+rVV10 force constants by finite differences in the DFT code, 4 runs (80 to 82 atoms): 524 to 1,040 s each on 16 vCPUs (Intel Xeon).", "r²SCAN+rVV10 force constants by finite differences in the DFT code (2 atoms): 21 s on 8 vCPUs (AMD EPYC).", "single points of a molecule or a capped cluster in HSE06-D3(BJ), ωB97M-V, r²SCAN+rVV10, in a triple-zeta basis, in the DFT code, 5 runs (2 to 27 atoms): 4 to 37 s each on 8 vCPUs (AMD EPYC, Intel Xeon).", "CCSD(T) of a molecule or a capped cluster in a triple-zeta basis, with MP2 in a quadruple-zeta one, in the DFT code, 4 runs (25 to 27 atoms): 106 to 385 s each on 32 vCPUs (AMD EPYC, Intel Xeon).", "CCSD(T) of a molecule or a capped cluster in a triple-zeta basis, with MP2 in a quadruple-zeta one, in the DFT code (2 atoms): 4 s on 8 vCPUs (AMD EPYC)."]}